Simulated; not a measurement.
{"formula": "CaPtInSn", "space_group": "Amm2", "property": "relaxed structure and formation energy", "method": {"name": "r²SCAN", "program": "our DFT code", "known_error": "On alloys and other crystals with few anions or none in our tests, it missed measured formation enthalpies by 0.05 eV per atom and volumes by 1.5% on average. Its competing phases and elements may have used any of our builds. Put on one zero, their energies agreed within 0.13 meV per atom in nine of ten, but about one magnetic run in fifty ended in another state."}, "notes": ["A learned potential took the relaxation's first steps, and DFT finished it. No distortion of lower symmetry was looked for, except any that an order of spins or orbitals brings, so the crystal may be unstable against one.", "The values with spin–orbit coupling rest on a further run, with no atom moved. All the others leave it out. In our tests on six compounds, our DFT code and VASP differed by 0.01 eV per atom on average in the coupling's effect on the formation energy.", "The hull is built from a list of measured and predicted phases of these elements, in the same method. Most of those were relaxed by a learned potential and then loosely by DFT, which in a few left the potential's cell as it was.", "In our tests the cohesive energies of 22 transition metals missed by 0.4 eV per atom on average, and a compound carries its elements' errors in proportion.", "The states at the Fermi level are averaged over about 0.1 eV.", "A label such as Ca1 counts that element's sites, in the structure's order.", "The formation energy is relative to fcc Ca, fcc Pt, tetragonal In and grey Sn.", "r²SCAN puts grey tin, the reference for Sn, about 0.1 eV per atom too far below white tin, the metal (against the real difference in Mehl et al., arXiv:2010.07168). So a metal's formation energy can be about 0.1 eV too high for each Sn atom, as our fit to measured intermetallics also finds, with a wide scatter. That changes its energy above the hull only where elemental Sn is a competing phase."], "values": {"formation_energy_eV_per_atom": -0.814, "energy_above_hull_meV_per_atom": 0, "cohesive_energy_eV_per_atom": 4.17, "band_gap_eV": 0.0, "states_at_fermi_level_per_eV_per_atom": 0.3, "unenhanced_sommerfeld_coefficient_mJ_per_K2_per_mol_of_atoms": 0.7, "density_g_per_cm3": 8.59, "volume_Å3_per_atom": 22.65, "magnetic_order": "none", "formation_energy_with_spin_orbit_eV_per_atom": -0.801, "band_gap_with_spin_orbit_eV": 0.0, "states_at_fermi_level_with_spin_orbit_per_eV_per_atom": 0.31, "dimensions_of_bonding": 3, "is_polar": true, "nearest_neighbours_Å": {"Pt–Sn": 2.75, "Pt–In": 2.79, "Ca–Pt": 3.03}, "neighbours": {"Ca1": "3 Pt (1 at 3.03 and 2 at 3.24 Å), 4 In at 3.26 Å and 6 Sn (2 at 3.47 and 4 at 3.54 Å)", "Ca2": "3 Pt (1 at 3.05 and 2 at 3.22 Å), 4 Sn at 3.26 Å and 6 In (2 at 3.49 and 4 at 3.51 Å)", "Pt1": "4 Sn at 2.79 Å, 2 In at 2.79 Å and 3 Ca (1 at 3.03 and 2 at 3.24 Å)", "Pt2": "2 Sn at 2.75 Å, 4 In at 2.79 Å and 3 Ca (1 at 3.05 and 2 at 3.22 Å)", "In": "3 Pt at 2.79 Å, 1 In at 3.05 Å, 3 Sn (1 at 3.14 and 2 at 3.30 Å) and 5 Ca (2 at 3.26, 1 at 3.49 and 2 at 3.51 Å)", "Sn": "3 Pt (1 at 2.75 and 2 at 2.79 Å), 1 Sn at 3.08 Å, 3 In (1 at 3.14 and 2 at 3.30 Å) and 5 Ca (2 at 3.26, 1 at 3.47 and 2 at 3.54 Å)"}, "lowest_mixture_of_other_formulas": [{"formula": "Ca2Pt2In3Sn", "space_group": "Cm", "share_of_atoms": 0.5, "formation_energy_eV_per_atom": -0.824, "structure_is_from": "OQMD"}, {"formula": "Ca2Pt2InSn3", "space_group": "Cm", "share_of_atoms": 0.5, "formation_energy_eV_per_atom": -0.793, "structure_is_from": "OQMD"}], "energy_above_that_mixture_meV_per_atom": -6}, "structure": {"cell": {"a": 7.6, "b": 4.411, "c": 10.807}, "sites": [["Ca", "2a", 0, 0, 0], ["Ca", "2b", 0.5, 0, 0.1395], ["Pt", "2a", 0, 0, 0.2806], ["Pt", "2b", 0.5, 0, 0.8571], ["In", "4c", 0.2997, 0, 0.4297], ["Sn", "4c", 0.2023, 0, 0.7125]], "relaxed_in": "r²SCAN", "before_relaxation": {"source": "a calculated one from the Open Quantum Materials Database", "space_group": "Amm2", "cell": {"a": 7.732, "b": 4.425, "c": 10.766}, "sites": [["Ca", "2a", 0, 0, 0], ["Ca", "2b", 0.5, 0, 0.1385], ["Pt", "2a", 0, 0, 0.281], ["Pt", "2b", 0.5, 0, 0.8554], ["In", "4c", 0.2991, 0, 0.4302], ["Sn", "4c", 0.2025, 0, 0.712]]}}, "notes_on_the_results": {"notes": ["Another structure of this formula, one from OQMD in space group Cmc2_1, lies 3 meV per atom below the crystal, which counts as a tie, and has nearly the same volume.", "No moments survive from a start with parallel spins."]}, "run_times": {"relaxation_and_ground_state": ["The learned potential PET-MAD, first guess at the structure, which DFT may not use (8 atoms): 11 s on 4 vCPUs (AMD EPYC).", "Our DFT code, r²SCAN single point, 4 runs (8 atoms): from 12 s (192 k-points, light settings) to 26 s (540 k-points) on 4 vCPUs (AMD EPYC), summing to 70 s.", "Our DFT code, r²SCAN relaxation, 2 runs (8 atoms): 15 s (240 k-points, 6 steps) and 17 s (540 k-points, 4 steps) on 16 vCPUs (AMD EPYC).", "Our DFT code, r²SCAN single point with band energies (8 atoms, 240 k-points, bands at 244 k-points): 22 s on 16 vCPUs (AMD EPYC).", "Our DFT code, r²SCAN single point with density of states (8 atoms, 108 k-points, 864-point k-mesh for the density of states): 32 s on 4 vCPUs (AMD EPYC).", "Our DFT code, r²SCAN+SOC single point with density of states (8 atoms, 108 k-points, 864-point k-mesh for the density of states): 35 s on 16 vCPUs (AMD EPYC).", "Together these used 31 vCPU-minutes."]}}